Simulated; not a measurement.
{"formula": "Cr4O2SeS", "space_group": "Pm", "property": "refractive index and optical absorption", "method": {"name": "r²SCAN by independent particles, moved to HSE06's gap, without excitons, local fields, phonons or spin–orbit coupling", "program": "dft", "known_error": "We have no test on magnets, and in our tests on 54 other crystals with direct gaps over 1.2 eV, it missed the refractive index measured below the gap by 3% on average."}, "notes": ["The onsets share the error of HSE06's gap. In our tests on 44 magnetic insulators of 3d metals, HSE06 missed the measured gap, mostly an edge of absorption, by 0.7 eV on average, and was usually too wide.", "The remaining notes are on the crystal's structure and ground state.", "r²SCAN can choose the wrong magnetic order, or give one to a crystal that really has none.", "r²SCAN puts the magnetic metals Cr, Fe and Co too low in energy beside many of their compounds, so this crystal's energy above the hull may be too high."], "caution": "Some of these results are doubtful; see the notes after them.", "values": {"refractive_index_at_long_wavelengths": 2.97, "electronic_permittivity": 8.83, "refractive_index_at_589_nm": 3.84, "refractive_index_at_589_nm_by_polarisation": {"at 27° from c": 3.42, "along b": 3.6, "at 41° from a": 4.43}, "birefringence_at_long_wavelengths": 0.199, "birefringence_at_589_nm": 1.011, "abbe_number": null, "onset_of_direct_absorption_at_1_per_μm_eV": 2.1, "onset_above_band_gap_eV": 0.1, "onset_of_direct_absorption_at_10_per_μm_eV": 2.31, "direct_absorption_at_589_nm_per_μm": 2.7, "efficiency_of_an_ideal_solar_cell_0.5_μm_thick_by_direct_absorption_percent": 19.6}, "structure": {"cell": {"a": 3.296, "b": 6.18, "c": 5.973, "beta": 104.03}, "sites": [["Cr", "1a", 0, 0, 0], ["Cr", "1b", 0.3632, 0.5, 0.8458], ["Cr", "2c", 0.6787, 0.2546, 0.4116], ["O", "1a", 0.5979, 0, 0.2042], ["O", "1b", 0.7625, 0.5, 0.6315], ["Se", "1a", 0.3524, 0, 0.6696], ["S", "1b", 0.9935, 0.5, 0.16]], "relaxed_in": "r²SCAN", "starting_structure": "a calculated one from the Open Quantum Materials Database"}, "ground_state": {"method": "r²SCAN", "program": "dft", "energy_above_hull_meV_per_atom": 161, "magnetic_order": "antiferromagnetic"}, "notes_on_the_results": {"notes": ["Every transition is moved up by 1.35 eV, which makes the least direct gap 2.10 eV, as in HSE06. The band gap in HSE06 is 2.00 eV, and without phonons nothing is absorbed between the two.", "The transition across r²SCAN's least direct gap is weak: its Kane energy 2|p|²/m is 0.16 eV, as a mean over polarisations. No transition at that point up to 3.0 eV higher has a mean Kane energy of 1 eV.", "Some polarisation reaches 1 per μm at 2.10 eV, and at 2.22 eV all of them do, a spread of 0.13 eV. The first polarisation lies at 41° from a and the last at 26° from c, 89° apart.", "Up to 9 eV, the mean ε₂, smoothed by 0.1 eV, has peaks of 13 at 3.3 eV and 6.7 at 6.5 eV.", "Light of 589 nm lies above the direct gap, so the index there is the real part of a complex one, which we haven't tested and which can change fast with the wavelength. The mean index rises by 0.4518 from 656 to 486 nm, for an Abbe number of 6.3, which doesn't count, since the crystal absorbs at or near those wavelengths.", "Sunlight (AM1.5G) offers 14.6 mA/cm² above the band gap of 2.00 eV, of which a film 500 nm thick on a mirror, with no reflection at its front, absorbs 12.5 by direct transitions. With only the radiative loss of a perfect absorber with that gap, a film's efficiency would be 19.6%. That is as uncertain as the absorption near the edge.", "The shift exceeds the gap that it corrects, so the strength of the absorption near the edge is uncertain. Where that absorption is strong, the index is uncertain too, even at long wavelengths. In a magnet one shift for all transitions is crude, and those within an ion's own shell, which colour many such crystals, are missing.", "The remaining notes are on the crystal's structure and ground state.", "The crystal's relaxation began in space group Amm2 with 8 atoms in the primitive cell, and didn't keep that symmetry.", "Without a U, the gap in r²SCAN of a compound with moments on an open d shell can be several times too narrow."]}, "run_times": {"this_property": ["HSE06 single point with band energies (16 atoms, 36 k-points, bands at 11 k-points, spin-polarised): 63 s on 16 vCPUs (AMD EPYC).", "r²SCAN single point with independent-particle optics (16 atoms, 160 k-points, 180 bands, k·p interpolation between the k-points, spin-polarised): 99 s on 16 vCPUs (AMD EPYC).", "r²SCAN single point with independent-particle optics (16 atoms, 160 k-points, 1 k-point for the optics, 62 empty bands, spin-polarised): 48 s on 16 vCPUs (AMD EPYC).", "Together these used 56 vCPU-minutes."]}}